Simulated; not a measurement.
{"what": "the C 1s, Mo 3d and O 1s XPS lines at a defect", "defect": "interstitial C", "place": "in the electrode's outer plane at interface 1", "stack": "amorphous SiO₂ between Mo(110) electrodes with 1.8 more O per nm²", "series": ["XPS lines: Interstitials at interface 1, in a stack of amorphous SiO₂ between Mo(110) electrodes with 1.8 more O per nm², by the element"], "model": "The clean cell has 210 atoms and an area of 112 Å², with sides of 10.3 and 10.9 Å. It repeats the electrode and the oxide with no vacuum, so it's a shorted capacitor with two interfaces, whose outer planes of metal are 19.5 Å apart. The electrode is 5 atomic planes of bcc Mo(110). It has r²SCAN's lattice. The oxide has 2 O atoms beyond its formula for each interface. The learned potential PET-MAD melted the oxide and cooled it over 19 ps to its bulk's density, with springs that kept the electrode whole, the silica fully bonded and the layers from mixing. r²SCAN took the lowest of 2 such stacks, tried 14 local disturbances on it (none of the last round lowered it by over 0.06 eV), and relaxed its atoms and period. It is one model, and a real interface has many structures. A barrier comes from a straight line through the oxide's inner potentials, extended towards the metal, though in a glass they can bend. ", "method": "XPS binding energies by ΔSCF in VASP 6.6.1, with plane waves to 420 eV and PAW potentials, in the meta-GGA r²SCAN, the meta-GGA LAK and the GGA PBEsol, each self-consistent. A binding energy is the total energy with one core electron taken from one atom, less the ground state's, with the atoms held. The valence electrons relax about the hole. The hole is spherical and has no spin, and the other core electrons are frozen, so there are no multiplets, spin–orbit splittings, satellites or widths. The structures were relaxed beforehand in our DFT code's r²SCAN. The runs have the one k-point (¼, ¼, 0), 0.2 eV of Gaussian smearing and no spin. The electron goes to the Fermi level, so the cell stays neutral. The hole's periodic images are removed by this study's own model of a Gaussian charge between grounded plates, with the oxide's calculated optical permittivity. The metal's electrons screen the hole, partly on its own atom, whose gain is counted in the bands within about 1 eV of the Fermi level. Holes are made only in the metal and within about 5.5 Å of it, since in so small a cell a further one and its images can pull the oxide's conduction band down to the Fermi level. The defect has the lowest form that a search found near its site, from starts that were built by rule or proposed by learned potentials. It's named as it was built, and its bonds show what it became. Only a few of the added and near atoms have a hole. Most near ones were picked for a bond to an added atom or for the largest change of their potential in our DFT code, so they aren't typical. The Fermi level sets its charge. Its own images are removed by that model too, with the static permittivity and a charge that is fitted to the far atoms' levels. The PAW files are C, Mo_sv, O and Si_GW. Where mixing didn't settle, a run went on by direct minimisation, and any error from FEXCP is that first try's.", "known_errors": "Against measurements, this study's HSE06 values (r²SCAN's at metals) were off on average by 0.32 eV (28.4%) in 55 shifts of atoms at interfaces or defects (with the right sign in 50 of the 51 of 0.3 eV or more), 0.33 eV (12.1%) in 16 shifts between layers (with the right sign in 16 of the 16 of 0.3 eV or more) and 0.42 eV (42% of a typical shift of 1 eV) in 38 lines counted from another element's or from a metal's Fermi level. Our marks are 25% with nine right signs in ten for each of the first two groups, and 0.5 eV for the third. By those, the first misses. Without GeO₂'s values, whose miss led us to change Ge's PAW file, the first group was 0.29 eV (26.6%) off, and the first misses. 49 more measured values have no calculated one. A measured peak's assignment to a bonding is itself often inferred, and some were measured on another shell, as Ga's and Ge's 3d. Of the shifts in the first two groups, O's 12 were 0.50 eV (32.1%) off. As a test of the frozen core, HSE06's shifts between gas molecules were set against all-electron ΔSCF in PySCF: C 1s was, on average over 6 shifts, 0.09 eV (2%) off, mostly too large; Mo 3d was, in one shift, 0.33 eV (7%) too large; O 1s was, on average over 15 shifts, 0.02 eV (1%) off. The oxide's binding energies include this model's interface dipole, and are probably too high: against 18 measurements, such stacks' barriers for electrons in our DFT code's HSE06 were 0.8 eV off on average (25%) with oxidised interfaces and 1.3 eV (42%) with stoichiometric ones, mostly too low. In r²SCAN, in two stacks on Ru, a 4 × 4 mesh of k-points lowered the metal's line by 0.12 to 0.13 eV, which can be most of a metal atom's shift, and six of the oxide's by up to 0.06 eV (6% of a shift of 1 eV). In four stacks, twice the area moved eight of the oxide's lines by −0.07 to +0.12 eV. It raised most those whose hole draws part of an electron into the oxide, as happens where the barrier is low. ", "conventions": "A shift is positive where the binding energy is higher, and counts from a layer's mean line in the clean stack: Mo 3d from that of the electrode and O 1s from that of the amorphous SiO₂. A mean line is that of the layer's regular inner atoms, with their mean initial state and the mean screening of up to three of them. In the oxide they are those 3 to 5.5 Å from the metal, which screens them more than it would a thick film, and so unevenly that this zero is uncertain by a few tenths of an eV. A shift's initial-state part is that of the core's Kohn–Sham level in the ground state, and its final-state part is the rest, which comes from how the hole is screened. Each binding energy is calculated as a difference from the same line in a gas, and put on an absolute scale by the measured C 1s at 290.91 eV in CH₄ (as given in Huang, J. Chem. Theory Comput., 20, 7990, 2024), Mo 3d₅/₂ at 233.9 eV in Mo(C₅H₅)₂H₂ (as given in Wiebelhaus, Inorg. Chem.) and O 1s at 539.9 eV in H₂O (as given in Huang, J. Chem. Theory Comput., 20, 7990, 2024). A shift uses no measured value. Bader charges are our DFT code's, in r²SCAN, without the hole. Atoms keep their numbers in the clean stack. A depth counts from the plane that divides two layers, which an interface's own atoms can lie on either side of. Added atoms follow the last. A change is an atom's binding energy with the defect, less its own in the clean stack. Places in Å count from the defect's centre, with z across the layers.", "mean_lines_of_the_clean_stack": [{"line": "Mo 3d", "layer": "electrode", "inner_atoms": 16, "of_which_a_hole_counts_in_the_mean": 1, "shift_eV": "the zero", "Mo 3d₅/₂ binding energy from the Fermi level, eV": {"r²SCAN": 228.07, "LAK": 228.12, "PBEsol": 228.13}, "standard_deviation_of_their_initial_state_shifts_in_PBEsol_eV": 0.02}, {"line": "O 1s", "layer": "amorphous SiO₂", "inner_atoms": 30, "of_which_a_hole_counts_in_the_mean": 3, "shift_eV": "the zero", "O 1s binding energy from the Fermi level, eV": {"r²SCAN": 532.41, "LAK": 532.46, "PBEsol": 532.4}, "standard_deviation_of_their_initial_state_shifts_in_PBEsol_eV": 0.21, "part of the line that is screening by the other layers, in the continuum model, eV": -0.65}], "the_same_atoms_in_the_clean_stack": [{"atom": "Mo76", "place": "in the electrode's outer plane at interface 1", "bonds_angstrom": {"Mo59": 2.592, "Mo65": 2.614, "Mo50": 2.648, "Mo77": 2.695, "Mo80": 2.718, "Mo72": 2.941, "Mo49": 3.038, "Mo79": 3.076, "Mo60": 3.095, "Mo66": 3.138}, "bader_charge": 0.01, "Mo 3d shift, eV": {"r²SCAN": -0.26, "LAK": -0.27, "PBEsol": -0.26}, "parts_of_PBEsol's_shift_eV": {"initial_state": -0.13, "final_state": -0.13}, "Mo 3d₅/₂ binding energy from the Fermi level, eV": {"r²SCAN": 227.81, "LAK": 227.85, "PBEsol": 227.86}}, {"atom": "O193", "place": "1.7 Å into the amorphous SiO₂ from the electrode's outer plane at interface 1", "bonds_angstrom": {"Si175": 1.634, "Mo72": 2.169, "Mo79": 2.187}, "bond_angles_degrees": [78, 124, 133], "bader_charge": -1.5, "O 1s shift, eV": {"r²SCAN": -1.37, "LAK": -1.48, "PBEsol": -1.19}, "parts_of_PBEsol's_shift_eV": {"initial_state": 0.34, "final_state": -1.53}, "O 1s binding energy from the Fermi level, eV": {"r²SCAN": 531.04, "LAK": 530.98, "PBEsol": 531.21}, "its_gain_of_electrons_with_the_hole_in_r²SCAN": -0.04}], "with_the_defect": [{"place": "0.3 Å outside the electrode's outer plane at interface 1", "new_bonds_angstrom": {"Mo50–C211": 2.5, "Mo65–C211": 2.15, "Mo66–C211": 2.01, "Mo76–O193": 2.22, "Mo76–C211": 1.96, "Mo77–C211": 2.09}, "broken_bonds_angstrom": {"Mo66–Mo76": 3.94}, "atoms_with_a_hole": [{"atom": "C211", "which": "added", "place": "0.3 Å outside the electrode's outer plane at interface 1", "bonds_angstrom": {"Mo76": 1.963, "Mo66": 2.011, "Mo77": 2.091, "Mo65": 2.148, "Mo50": 2.498}, "bader_charge": -1.43, "C 1s binding energy from the Fermi level, eV": {"r²SCAN": 282.76, "LAK": 282.69, "PBEsol": 283.12}}, {"atom": "Mo76", "which": "bonded to the added C", "place": "in the electrode's outer plane at interface 1", "bonds_angstrom": {"C211": 1.963, "O193": 2.219, "Mo80": 2.584, "Mo59": 2.595, "Mo72": 2.687, "Mo79": 2.774, "Mo60": 3.24, "Mo49": 3.305}, "bader_charge": 0.55, "Mo 3d shift, eV": {"r²SCAN": 0.02, "LAK": 0.02, "PBEsol": -0.01}, "parts_of_PBEsol's_shift_eV": {"initial_state": 0.06, "final_state": -0.07}, "Mo 3d₅/₂ binding energy from the Fermi level, eV": {"r²SCAN": 228.09, "LAK": 228.14, "PBEsol": 228.12}, "change_eV": {"r²SCAN": 0.28, "LAK": 0.3, "PBEsol": 0.25}, "parts_of_PBEsol's_change_eV": {"initial_state": 0.19, "final_state": 0.06}}, {"atom": "O193", "which": "3.7 Å from the defect's centre", "place": "1.7 Å into the amorphous SiO₂ from the electrode's outer plane at interface 1", "bonds_angstrom": {"Si175": 1.659, "Mo72": 2.199, "Mo76": 2.219, "Mo79": 2.331}, "bader_charge": -1.5, "O 1s shift, eV": {"r²SCAN": -0.62, "LAK": -0.73, "PBEsol": -0.45}, "parts_of_PBEsol's_shift_eV": {"initial_state": 1.09, "final_state": -1.54}, "O 1s binding energy from the Fermi level, eV": {"r²SCAN": 531.79, "LAK": 531.72, "PBEsol": 531.95}, "its_gain_of_electrons_with_the_hole_in_r²SCAN": -0.01, "change_eV": {"r²SCAN": 0.75, "LAK": 0.74, "PBEsol": 0.74}, "parts_of_PBEsol's_change_eV": {"initial_state": 0.76, "final_state": -0.02}}], "near_atoms_angstrom": {"C211": [0.0, 0.0, 0.0], "Mo76": [1.48, 1.28, -0.1], "Mo66": [-1.49, -1.29, -0.39], "Mo77": [-1.42, 1.5, -0.32], "Mo65": [1.36, -1.61, -0.42], "Mo50": [-0.05, -0.05, -2.5], "O87": [-1.82, -1.1, 2.85], "Mo60": [-0.32, 2.66, -2.42], "Si176": [-2.31, -2.18, 1.73], "Mo49": [2.55, -0.73, -2.49], "O193": [1.88, 2.88, 1.39], "Mo63": [-2.74, 0.64, -2.43], "Mo52": [0.13, -2.79, -2.46], "O117": [-2.56, 2.61, 0.86], "Mo80": [3.86, 0.3, -0.3], "Mo69": [-0.98, -3.77, -0.2], "Mo59": [2.33, 2.01, -2.44]}, "PBEsol's initial-state changes of the near atoms' lines, with no hole, eV": {"Mo76 3d": 0.19, "Mo66 3d": -0.21, "Mo77 3d": 0.21, "Mo65 3d": 0.05, "Mo50 3d": 0.05, "O87 1s": -0.02, "Mo60 3d": 0.07, "Si176 2p": 0.09, "Mo49 3d": -0.01, "O193 1s": 0.76, "Mo63 3d": 0.01, "Mo52 3d": -0.01, "O117 1s": 0.12, "Mo80 3d": -0.1, "Mo69 3d": 0.04, "Mo59 3d": -0.01}}], "agreement_of_the_functionals_on_the_changes": {"margin": 0.1, "all methods": {"on_each_atom's_sign": {"agree": 2, "disagree": 0}, "on_each_pair's_order": {"agree": 1, "disagree": 0}}, "LAK against r²SCAN": {"on_each_atom's_sign": {"agree": 2, "disagree": 0}, "on_each_pair's_order": {"agree": 1, "disagree": 0}, "mean_difference": 0.005, "mean_absolute_difference_as_percent_of_the_mean_size": 2.9, "mean_absolute_difference_in_changes_between_atoms_as_percent_of_their_mean_size": 6.4}, "PBEsol against r²SCAN": {"on_each_atom's_sign": {"agree": 2, "disagree": 0}, "on_each_pair's_order": {"agree": 1, "disagree": 0}, "mean_difference": -0.02, "mean_absolute_difference_as_percent_of_the_mean_size": 3.9, "mean_absolute_difference_in_changes_between_atoms_as_percent_of_their_mean_size": 4.3}}, "median minutes for one hole on 32 CPUs, with each functional starting from the last one's orbitals": {"PBEsol": 8.2, "r²SCAN": 5.8, "LAK": 3.9}, "run_times": ["single points of the ground state in VASP, in PBEsol, then r²SCAN, then LAK, 2 runs (210 to 211 atoms): 1,301 to 1,958 s each on 32 vCPUs (AMD EPYC).", "single points with a core hole in VASP, in PBEsol, then r²SCAN, then LAK, 9 runs (210 to 211 atoms): 753 to 1,585 s each on 32 vCPUs (AMD EPYC, Intel Xeon)."]}